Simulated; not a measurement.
{"formula": "Sr3Zn4Sn4", "space_group": "Immm", "property": "Bader charges", "method": {"name": "r²SCAN, with Bader's analysis of the density", "program": "our DFT code", "known_error": "In our tests on over 100 crystals, our DFT code's and VASP's mean charges of an element differed by 0.01 e in the median, and by about 0.3 e at most, in perchlorates, where our DFT code's match a calculation with all the electrons."}, "notes": ["Sites are numbered by element in the order of the structure's list, and are given only where an element's atoms differ by 0.05 e or more.", "A Bader charge is not an oxidation state: in a salt it's usually smaller, and in an alloy it also counts how the atoms share the space.", "Our own script averages the atoms' charges, and gives any maximum of the density on a bond between two like atoms of a non-metal or metalloid to those atoms.", "Electrons between the atoms, as in an electride, count as an atom's unless the density has a maximum there.", "The values leave out spin–orbit coupling."], "caution": "The crystal's structure or ground state is in some doubt; see the notes after the results.", "structure": {"cell": {"a": 4.577, "b": 4.695, "c": 27.229}, "sites": [["Sr", "2a", 0, 0, 0], ["Sr", "4j", 0.5, 0, 0.1445], ["Zn", "4i", 0, 0, 0.4546], ["Zn", "4j", 0.5, 0, 0.3094], ["Sn", "4i", 0, 0, 0.2493], ["Sn", "4j", 0.5, 0, 0.4055]], "relaxed_in": "r²SCAN", "starting_structure": "a calculated one from the Alexandria database"}, "values": {"mean_charges_e": {"Sr": 1.4, "Zn": -0.32, "Sn": -0.73}, "charges_of_unlike_sites_e": {"Zn1": -0.42, "Zn2": -0.21, "Sn1": -0.42, "Sn2": -1.05}, "mean_basin_volumes_Å3": {"Sr": 21.2, "Zn": 23.0, "Sn": 34.2}}, "ground_state": {"method": "r²SCAN", "program": "our DFT code", "energy_above_hull_meV_per_atom": 46, "magnetic_order": "none"}, "notes_on_the_results": {"notes": ["The remaining notes are on the crystal's structure and ground state.", "Another structure of this formula, one from Alexandria in space group Immm too but with its atoms arranged differently, lies 25 meV per atom below the crystal."]}, "run_times": {"this_property": ["Our DFT code, r²SCAN single point with Bader charges (11 atoms, 324 k-points): 47 s on 4 vCPUs (AMD EPYC)."]}}